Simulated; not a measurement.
{"material": "amorphous Hf₅₄Si₃₂Zr₁₄ oxide", "family": "amorphous high-κ oxides", "design": {"base": "Hf", "second": "Si", "second_percent": 32, "third": "Zr", "third_percent": 14, "fourth": null, "fourth_percent": 0, "nitrogen": 0}, "nominal_atomic_percent": {"Hf": 18.0, "O": 66.67, "Si": 10.67, "Zr": 4.67}, "method": "One cell of this glass, which learned potentials quenched from the melt and DFT then relaxed. One cell's values scatter about the glass's. Springs kept the hot anions from pairing. So fast a quench leaves more disorder than a real glass has, and the composition may really crystallise or unmix. VASP then calculated the cells in r²SCAN+rVV10 at one k-point, without spin. A cell counts as relaxed if no force is over 0.15 eV/Å. A learned potential proposes how the ions follow a strain or a field, and directions in which it slides are pinned. That can leave one cell's modulus a fifth too high. The moduli are Voigt's averages, an upper bound. Neighbours are counted within 1.32 times the cation's usual distance to its three nearest anions, and their means are over the cations. The mean bond length averages each kind of bond's median. The formation energy is from the elements' crystals and molecules, whose runs had their own cutoff and k-meshes, with no correction. The electrons' responses are plain r²SCAN's. The spectrum is of independent electrons on a finer mesh, with the empty bands raised by HSE06's shift. Tauc's line is fitted where α is 30,000 to 200,000 per cm, and no gap is given where it ends well below the cells' lowest transitions. The index is at 633 nm, from ε∞ in a finite field, with that spectrum's dispersion.", "check_against_measurements": {"summary": "Against measurements on dense films and bulk glasses of oxides and oxynitrides, this method's mean error, and its root-mean-square error in a change, were: density 1% low and 5% (45 cases); Young's modulus 18% low and 21% (29 cases); index 1% high and 3% (34 cases); dielectric constant κ 3% low and 37% (76 cases); Tauc gap 13% low and 23% (31 cases, and 1 with no value). Over amorphous materials of all sorts, they were 1% high and 2% for 50 bond lengths, and 1% high and 13% for 53 coordination numbers. No formation energy or thermal conductivity was compared.", "properties": {"density": {"bar": "met", "least_change_taken_as_resolved": "12%"}, "Young's modulus": {"bar": "missed, with an error in a change of 21% (23% among films), against a bar of 11% and 64% for predicting no change", "least_change_taken_as_resolved": "26%"}, "refractive index": {"bar": "missed, with an error in a change of 4.1% among films, against a bar of 3.5% and 19% for predicting no change", "least_change_taken_as_resolved": "7%"}, "dielectric constant κ": {"bar": "missed, with an error in a change of 37% (45% among films), against a bar of 15% and 90% for predicting no change", "least_change_taken_as_resolved": "57%"}, "Tauc gap": {"bar": "missed, with an error in a change of 23%, against a bar of 9% and 39% for predicting no change", "least_change_taken_as_resolved": "26%"}, "mean bond length": {"bar": "missed, with an error in a change of 2.7% among films, against a bar of 2% and 22% for predicting no change", "least_change_taken_as_resolved": "4%"}, "mean coordination number": {"bar": "missed, with an error in a change of 13% (15% among films), against a bar of 10% and 69% for predicting no change", "least_change_taken_as_resolved": "17%"}}}, "atoms_in_the_cell": {"Hf": 18, "O": 66, "Si": 11, "Zr": 4}, "density_g_per_cm3": 6.773, "youngs_modulus_gpa": 137.96, "mean_coordination": 5.697, "mean_bond_length_angstrom": 2.01, "formation_energy_ev_per_atom": -3.455, "static_dielectric_constant": 14.776, "refractive_index": 1.943, "tauc_gap_ev": 5.436, "bulk_modulus_gpa": 129.827, "shear_modulus_gpa": 52.144, "electronic_dielectric_constant": 3.681, "hse06_gap_between_levels_at_gamma_ev": 5.465, "failures": [], "structure_from_the_learned_potential": {"cubic_cell_side_angstrom": 10.675, "positions_angstrom": {"Hf": [[4.692, 6.156, 5.573], [7.336, 6.949, 2.929], [5.826, 10.663, 5.433], [4.493, 3.172, 3.977], [0.026, 0.069, 6.146], [5.234, 0.342, 9.379], [0.734, 2.37, 9.021], [8.879, 5.377, 10.449], [6.745, 7.484, 7.802], [2.81, 6.709, 2.946], [3.013, 0.815, 6.892], [8.654, 10.38, 2.799], [5.611, 10.426, 2.112], [3.03, 8.103, 7.657], [2.885, 9.456, 4.643], [1.219, 4.88, 10.663], [4.297, 6.559, 0.075], [7.5, 8.477, 0.011]], "O": [[8.373, 7.144, 9.221], [0.857, 6.458, 3.405], [6.21, 0.526, 7.512], [1.137, 6.801, 7.348], [9.841, 2.705, 7.898], [4.139, 7.639, 1.712], [7.069, 8.868, 2.072], [8.443, 7.072, 6.627], [10.406, 5.126, 1.427], [8.852, 5.8, 3.454], [0.003, 4.008, 3.804], [9.617, 4.625, 6.266], [4.123, 9.88, 6.208], [5.036, 4.076, 5.77], [3.157, 7.5, 4.942], [2.493, 2.814, 3.163], [9.264, 9.602, 0.709], [3.618, 10.313, 8.558], [4.771, 1.468, 2.745], [7.108, 0.223, 3.925], [10.208, 0.017, 4.116], [1.114, 0.954, 7.643], [8.269, 4.673, 8.657], [1.873, 2.91, 0.097], [7.097, 9.071, 6.121], [4.605, 3.673, 1.591], [4.908, 7.763, 7.113], [4.506, 1.619, 5.507], [7.513, 9.398, 8.721], [2.153, 8.925, 2.786], [1.931, 0.626, 4.977], [4.75, 9.727, 3.842], [6.042, 5.783, 1.671], [1.502, 4.396, 5.98], [2.491, 5.795, 1.146], [1.619, 0.695, 2.021], [6.162, 6.859, 4.499], [7.342, 0.809, 1.498], [3.806, 5.222, 3.906], [8.261, 6.869, 1.006], [10.423, 9.176, 8.981], [7.457, 3.75, 0.821], [6.355, 3.693, 3.36], [5.867, 9.819, 0.086], [9.926, 8.857, 6.248], [3.118, 7.57, 9.515], [8.902, 0.43, 7.044], [7.46, 3.233, 6.661], [3.024, 2.489, 8.207], [5.488, 3.313, 8.304], [10.668, 2.222, 5.423], [6.213, 5.624, 7.159], [3.674, 10.533, 1.051], [4.521, 2.026, 10.223], [10.016, 3.493, 10.369], [1.333, 4.422, 8.574], [7.641, 1.187, 9.45], [8.585, 8.443, 4.0], [3.33, 5.841, 7.211], [9.674, 1.557, 2.175], [10.441, 0.892, 10.169], [3.805, 4.689, 9.819], [5.96, 7.309, 9.775], [1.772, 9.432, 6.557], [10.611, 6.221, 9.75], [1.27, 9.443, 0.327]], "Si": [[8.498, 8.381, 5.606], [10.533, 9.95, 10.389], [2.22, 9.938, 1.519], [0.078, 3.835, 5.447], [8.789, 3.797, 7.43], [1.825, 5.303, 7.295], [4.121, 3.271, 9.158], [10.348, 5.465, 3.011], [6.091, 4.015, 7.0], [6.157, 4.168, 1.827], [7.753, 0.249, 8.11]], "Zr": [[10.032, 7.492, 8.062], [8.633, 2.011, 0.434], [3.284, 2.057, 1.407], [0.631, 1.783, 3.449]]}}, "structure_relaxed_by_dft": {"cubic_cell_side_angstrom": 10.661, "positions_angstrom": {"Hf": [[4.679, 6.143, 5.57], [7.32, 6.94, 2.925], [5.806, 10.62, 5.422], [4.483, 3.163, 3.967], [0.019, 0.067, 6.153], [5.24, 0.341, 9.37], [0.73, 2.374, 9.013], [8.861, 5.371, 10.435], [6.733, 7.468, 7.794], [2.813, 6.706, 2.946], [3.011, 0.838, 6.875], [8.643, 10.361, 2.799], [5.59, 10.388, 2.112], [3.041, 8.137, 7.649], [2.849, 9.438, 4.644], [1.221, 4.883, 10.656], [4.302, 6.555, 0.085], [7.49, 8.464, 0.011]], "O": [[8.367, 7.147, 9.214], [0.86, 6.458, 3.415], [6.18, 0.52, 7.49], [1.153, 6.794, 7.336], [9.822, 2.701, 7.895], [4.161, 7.649, 1.724], [7.06, 8.852, 2.07], [8.432, 7.043, 6.617], [10.398, 5.141, 1.428], [8.835, 5.791, 3.461], [0.009, 4.006, 3.803], [9.623, 4.641, 6.275], [4.089, 9.863, 6.205], [5.024, 4.059, 5.759], [3.158, 7.487, 4.945], [2.492, 2.807, 3.165], [9.25, 9.58, 0.704], [3.619, 10.295, 8.54], [4.772, 1.46, 2.726], [7.087, 0.202, 3.916], [10.193, 0.018, 4.124], [1.119, 0.969, 7.635], [8.244, 4.681, 8.64], [1.875, 2.914, 0.092], [7.086, 9.05, 6.114], [4.588, 3.666, 1.589], [4.909, 7.763, 7.102], [4.502, 1.606, 5.486], [7.487, 9.389, 8.71], [2.148, 8.901, 2.776], [1.927, 0.637, 4.978], [4.717, 9.716, 3.844], [6.022, 5.776, 1.66], [1.514, 4.387, 5.974], [2.504, 5.798, 1.15], [1.614, 0.686, 2.024], [6.16, 6.86, 4.507], [7.328, 0.796, 1.489], [3.812, 5.216, 3.892], [8.246, 6.856, 1.011], [10.4, 9.179, 8.946], [7.441, 3.751, 0.811], [6.348, 3.681, 3.353], [5.853, 9.794, 0.087], [9.902, 8.844, 6.247], [3.116, 7.556, 9.5], [8.874, 0.44, 7.023], [7.463, 3.232, 6.628], [3.051, 2.499, 8.179], [5.517, 3.301, 8.302], [10.646, 2.22, 5.425], [6.201, 5.616, 7.138], [3.661, 10.516, 1.037], [4.509, 2.018, 10.211], [10.0, 3.499, 10.357], [1.348, 4.416, 8.569], [7.609, 1.188, 9.432], [8.581, 8.425, 3.987], [3.352, 5.824, 7.207], [9.664, 1.545, 2.172], [10.421, 0.894, 10.156], [3.83, 4.691, 9.809], [5.958, 7.293, 9.767], [1.747, 9.417, 6.541], [10.594, 6.203, 9.722], [1.26, 9.423, 0.319]], "Si": [[8.484, 8.354, 5.596], [10.511, 9.937, 10.363], [2.21, 9.916, 1.511], [0.083, 3.832, 5.447], [8.778, 3.8, 7.42], [1.843, 5.297, 7.29], [4.14, 3.271, 9.146], [10.335, 5.465, 3.016], [6.089, 4.006, 6.98], [6.144, 4.159, 1.819], [7.727, 0.253, 8.089]], "Zr": [[10.026, 7.468, 8.046], [8.616, 2.004, 0.444], [3.278, 2.048, 1.399], [0.629, 1.778, 3.456]]}}, "run_times": ["melt and quench on the learned potential PET-MAD-S 1.6 (with VASP's single points, to correct its pressure), 6 runs (99 to 102 atoms): 2,975 to 6,195 s each on 4 vCPUs (AMD EPYC, Intel Xeon).", "r²SCAN+rVV10 relaxation in VASP, 6 runs (99 to 102 atoms): 358 to 853 s each on 16 vCPUs (AMD EPYC, Intel Xeon).", "r²SCAN response to a field in VASP, 4 runs (99 to 102 atoms): 1,378 to 2,530 s each on 16 vCPUs (AMD EPYC).", "r²SCAN+rVV10 force constants in VASP, 4 runs (99 to 102 atoms): 811 to 1,003 s each on 16 vCPUs (AMD EPYC, Intel Xeon).", "r²SCAN+rVV10 elastic constants in VASP, 5 runs (99 to 102 atoms): 897 to 1,695 s each on 16 vCPUs (AMD EPYC).", "HSE06 levels in VASP, 4 runs (99 to 102 atoms): 136 to 356 s each on 16 vCPUs (AMD EPYC, Intel Xeon).", "r²SCAN optical spectrum in VASP, 4 runs (99 to 102 atoms): 416 to 983 s each on 16 vCPUs (AMD EPYC).", "r²SCAN+rVV10 elastic constants in VASP, with no result: 870 s on 16 vCPUs (Intel Xeon)."]}